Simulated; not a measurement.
{"formula": "CaLa2Pd9", "space_group": "R-3m", "property": "plasma frequency and Fermi velocity", "method": {"name": "r²SCAN", "program": "The DFT code and BoltzTraP2 26.3.1", "known_error": "In our tests on 28 metals, its plasma frequencies missed the measured ones by 13% in the median and were mostly too high, most of all in the magnets Fe and FeSn, at 1.7 and 2.6 times the measured."}, "notes": ["BoltzTraP2 interpolated the bands from 1794 irreducible k-points. The sums over the Fermi surface are at 300 K, without spin–orbit coupling. The plasma frequency is Drude's, unscreened. All electrons are taken to have one mean free path λ, which isn't calculated. Correlations that make electrons heavier are left out."], "caution": "The crystal's structure or ground state is in some doubt; see the notes after the results.", "values": {"plasma_frequency_eV": 2.73, "rms_fermi_velocity_1e5_m_per_s": 3.5, "resistivity_times_mean_free_path_1e-16_ohm_m2": 25.6, "lowest_plasma_frequency_eV": 1.49, "highest_plasma_frequency_eV": 3.17, "resistivity_times_mean_free_path_along_best_axis_1e-16_ohm_m2": 19.4, "resistivity_times_mean_free_path_along_worst_axis_1e-16_ohm_m2": 69.9}, "structure": {"cell": {"a": 5.397, "c": 27.116}, "sites": [["Ca", "3a", 0, 0, 0], ["La", "6c", 0, 0, 0.1363], ["Pd", "3b", 0, 0, 0.5], ["Pd", "6c", 0, 0, 0.333], ["Pd", "18h", 0.1656, 0.8344, 0.2497]], "relaxed_in": "r²SCAN", "starting_structure": "a calculated one from the Alexandria database"}, "ground_state": {"method": "r²SCAN", "program": "dft", "energy_above_hull_meV_per_atom": 57, "magnetic_order": "none"}, "notes_on_the_results": {"notes": ["The plasma frequency is 3.17 eV in the ab plane and 1.49 along c, with a root mean square of 2.73. On their own k-mesh, these sums have 0.44 states per eV and atom at the Fermi level.", "The resistivity times λ is 19.4 × 10⁻¹⁶ Ω m² in the ab plane and 69.9 along c, with a harmonic mean of 25.6.", "The remaining notes are on the crystal's structure and ground state.", "Another structure of this formula, one from Alexandria in space group P4/mmm, lies 34 meV per atom below the crystal."]}, "run_times": {"this_property": ["r²SCAN single point with band energies, 11 runs (12 atoms, 242 k-points): from 13 s (bands at 48 k-points) to 83 s (bands at 320 k-points) on 16 vCPUs, summing to 8.1 min.", "BoltzTraP2, band interpolation and Boltzmann transport, 5 runs (12 atoms, 7 bands): from 3 s (48 irreducible k-points) to 24 s (1,794 irreducible k-points) on 4 vCPUs (AMD EPYC), summing to 39 s.", "Together these used 2.2 vCPU-hours."]}}